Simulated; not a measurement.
{"formula": "Bi3PoCl7", "space_group": "P3m1", "property": "one free layer's structure and bands, and the energy to peel it off the crystal", "method": {"name": "r²SCAN+rVV10", "program": "dft", "known_error": "In our tests its exfoliation energies lay within the wide scatter of measurements for three crystals and 35% under the one measurement for a fourth, the gaps of 11 monolayers were on average a fifth narrower than tunnelling spectra give on a substrate (which itself narrows them), and the ionisation energies of three dichalcogenides were within 0.15 eV of the usual values on a substrate, so that with the narrow gaps their affinities came out 0.4 to 0.6 eV too large, while wide-gap BN's ionisation energy was 1.5 eV too small."}, "notes": ["A layer's two faces differ, and the crystal's layers all point one way, so the free layer's energy includes that of the field across it, which the crystal lacks.", "The layer is polar, so its ionisation energies and affinities are for its lower face and then its upper one, by the heights in its structure.", "The layer's values leave out spin–orbit coupling, which can narrow a gap by up to about 1 eV, and move its edges, where they have Bi or Po states.", "The layer was relaxed with about 14 Å of vacuum between its images, keeping its symmetry, and wasn't tested for distortions or unstable vibrations. Its cell is converged to about 0.3% by its stress, with any steps made between relaxations in fixed cells.", "The space group and the ground state are the bulk crystal's, as are the sizes of the errors in the later notes, though their warnings about the method hold for the layer too.", "The remaining notes are on the crystal's structure and ground state.", "Nearly all the compounds of Po from which the hull is built are copies of like elements' compounds, so a missing competing phase is likelier than usual.", "Without spin–orbit coupling, the gap in r²SCAN+rVV10 of a compound of Pb, Bi or Po can be far wider than the real one, as it is in PbTe and Bi₂Te₃.", "With spin–orbit coupling a gap in r²SCAN+rVV10 is usually too narrow, so it needn't be nearer the real one than the gap without."], "caution": "Some of these results are doubtful; see the notes after them.", "values": {"exfoliation_energy_meV_per_Å2": 10.3, "exfoliation_energy_meV_per_atom": 54, "exfoliation_energy_from_a_better_stacking_meV_per_Å2": 11.6, "layer_band_gap_eV": 2.65, "layer_gap_is_direct": false, "layer_least_direct_gap_eV": 2.89, "layer_valence_top_at": "K", "layer_conduction_bottom_at": "Γ", "layer_ionisation_energy_eV": [7.17, 6.52], "layer_electron_affinity_eV": [4.52, 3.87], "layer_step_in_vacuum_level_eV": 0.65, "layer_magnetic_order": "none", "layer_thickness_between_outermost_nuclei_Å": 3.72, "layer_strain_when_freed_percent": 0.6, "layer_spacing_in_the_crystal_Å": 6.29, "shortest_contact_between_layers_Å": 3.63}, "structure": {"free_layer": {"layer_group_in_its_standard_setting": "p3m1", "cell": {"a": 8.212, "b": 8.212, "gamma": 120.0}, "columns": ["element", "x", "y", "height_Å"], "atoms": [["Bi", 0.169, 0.338, -0.169], ["Bi", 0.169, 0.831, -0.169], ["Bi", 0.662, 0.831, -0.169], ["Po", 0.3333, 0.6667, 1.86], ["Cl", 0.0, 0.0, -1.86], ["Cl", 0.0163, 0.5081, -1.642], ["Cl", 0.4919, 0.5081, -1.642], ["Cl", 0.4919, 0.9837, -1.642], ["Cl", 0.3135, 0.1567, 1.292], ["Cl", 0.8433, 0.1567, 1.292], ["Cl", 0.8433, 0.6865, 1.292]], "relaxed_in": "r²SCAN+rVV10"}, "bulk_crystal": {"cell": {"a": 8.165, "c": 6.292}, "sites": [["Bi", "3d", 0.1652, 0.8348, 0], ["Po", "1a", 0, 0, 0.3189], ["Cl", "1b", "1/3", "2/3", 0.7229], ["Cl", "3d", 0.4906, 0.5094, 0.2331], ["Cl", "3d", 0.8371, 0.1629, 0.7637]], "relaxed_in": "r²SCAN+rVV10", "starting_structure": "a guess, made by putting other elements into another crystal's structure, with its cell estimated from like compounds, by learned potentials and a fit to DFT's volumes"}}, "ground_state": {"method": "r²SCAN+rVV10", "program": "dft", "energy_above_hull_meV_per_atom": 50, "magnetic_order": "none"}, "notes_on_the_results": {"notes": ["By an estimate from runs of rigid layers, the crystal would gain 1.3 meV/Å² by sliding its layers to another stacking.", "Where the edges lie is less sure than the gap, since other valleys may come close.", "The layer's gap in HSE06 isn't given, since that is set up only for a layer with a gap of its own whose two faces' vacuum levels differ by under 0.5 eV.", "In the DFT code's r²SCAN+rVV10, with no dipole correction, the layer's gap is 1.31 eV with spin–orbit coupling and 2.65 eV without. Without the dipole correction, the field of the layer's images can move both these results, so neither can be set against the 2.65 eV that it has with that correction.", "The gap with spin–orbit coupling isn't given as a value, since its run lacks a dipole correction.", "The shortest contact between the crystal's layers is Po–Cl, which may be partly a chemical bond, unlike those in the van der Waals crystals of our tests."]}, "run_times": {"this_property": ["r²SCAN+rVV10 single point, 11 runs (11 atoms): from 31 s (45 k-points) to 58 s (9 k-points, cell with vacuum) on 4 vCPUs, summing to 7.4 min.", "r²SCAN+rVV10 relaxation in a fixed cell, 3 runs (11 atoms, 9 k-points, cell with vacuum, 4 steps): 88 s to 2.6 min each on 4 vCPUs, summing to 6.4 min.", "r²SCAN+rVV10 single point with band energies, 6 runs (11 atoms, 9 k-points, cell with vacuum): from 28 s (bands at 66 k-points) to 71 s (bands at 103 k-points) on 16 vCPUs, summing to 4.9 min.", "r²SCAN+rVV10+SOC single point with band energies, 2 runs (11 atoms, 9 k-points, cell with vacuum): 65 s (bands at 9 k-points) and 3.4 min (with a search for the band edges over many further k-points) on 16 vCPUs (AMD EPYC).", "Together these used 3.4 vCPU-hours."]}}